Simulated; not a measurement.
{"formula": "V3Ga", "space_group": "Pm-3n", "property": "sound speeds, the Debye temperature, and rough estimates of the thermal conductivity", "method": {"name": "Christoffel's equation for sound, starting from the crystal as relaxed in r²SCAN+rVV10", "program": "dft", "run_in": "r²SCAN+rVV10", "by_quantity": ["Debye temperature, longitudinal speed of sound, transverse speed of sound: r²SCAN+rVV10, from the elastic constants"], "in_general": "The elastic constants, from strained cells in the ground state's own method, give the speeds and the Debye temperature. Cahill's model gives the conductivity of a glass, and Slack's formula a rough one for the crystal, with no scattering calculated and the anharmonicity guessed from Poisson's ratio. In our test on 51 measured crystals, with r²SCAN's elastic constants, Slack's was typically off by a factor of 2.6, either way. The ground state's own program gives the stresses. Our own scripts fit the elastic constants to them, and apply the published formulas."}, "structure": {"cell": {"a": 4.798}, "sites": [["V", "6c", 0.25, 0, 0.5], ["Ga", "2a", 0, 0, 0]], "relaxed_in": "r²SCAN+rVV10", "starting_structure": "a calculated one from the Materials Project"}, "values": {"longitudinal_sound_speed_of_a_polycrystal_in_km/s": 5.89, "shear_sound_speed_of_a_polycrystal_in_km/s": 3.18, "Debye_mean_of_the_sound_speeds_in_km/s": 3.55, "highest_sound_speed_in_any_direction_in_km/s": 5.97, "lowest_sound_speed_in_any_direction_in_km/s": 3.11, "acoustic_impedance_of_a_polycrystal_in_MRayl": 39.4, "Debye_temperature_from_the_elastic_constants_in_K": 441, "least_lattice_thermal_conductivity_at_300_K_by_Cahill's_model_in_W/(m_K)": 1.03, "lattice_thermal_conductivity_at_300_K_by_Slack's_formula_in_W/(m_K)": null}, "notes_on_the_results": {"notes": ["Sound, from the elastic constants by the DFT code's r²SCAN+rVV10: in a polycrystal 5.89 km/s lengthwise and 3.18 in shear, from a bulk modulus of 141 GPa, a shear modulus of 67.8 GPa and a density of 6.69 g/cm³. Its acoustic impedance is 39.4 MRayl.", "The three waves' speeds in km/s are 5.97, 3.11 and 3.11 along a. Over all directions they range from 3.11 to 5.97.", "Debye temperature: 441 K, from a mean speed of 3.55 km/s, which is over the single crystal's directions and weights the slowest waves most.", "Cahill's model gives 1.03 W/(m K) at 300 K for the conductivity that its lattice would have as a glass, which is roughly the least that it could have.", "In r²SCAN+rVV10 it is a metal, whose electrons carry and scatter heat, so Slack's estimate is left out."]}, "run_times": {"this_calculation": ["r²SCAN+rVV10 relaxation in a fixed cell for the elastic constants, 5 runs (8 atoms, 14×14×14 k-mesh, spin-polarised): from 1.9 min (2 steps) to 12 min (6 steps) on 16 vCPUs (AMD EPYC), summing to 44 min."]}}